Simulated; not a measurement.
{"material": "amorphous Sb₁₇Se₈₃", "family": "selector and phase-change alloys", "design": {"base": "Se", "second": "Sb", "second_percent": 17, "third": null, "third_percent": 0, "fourth": null, "fourth_percent": 0}, "nominal_atomic_percent": {"Sb": 17.0, "Se": 83.0}, "method": "One cell of this glass. A learned potential (a NEP) made a melt of about 100 atoms at 1400 K. The DFT code then cooled it on r²SCAN+rVV10's own forces, from 1200 to 300 K at 14 K/ps under 0.3 GPa, at Γ, with large-core PAW datasets, a cutoff of 300 eV, a smearing of 0.15 eV, steps of 10 fs and a loose convergence of the electrons. It then relaxed the atoms and the volume at 0 K, with its usual datasets. One cell's values scatter about the glass's. The load was chosen to bring six trial glasses near their measured densities when a learned potential cooled them. So fast a quench leaves more disorder than a real glass has, and the composition may really crystallise or unmix. The DFT code calculated the cells in r²SCAN+rVV10 at Γ, without spin. A cell counts as relaxed if no force is over 0.15 eV/Å. A learned potential proposes how the ions follow a strain or a field, and directions in which it slides are pinned. That can leave one cell's modulus a fifth too high. The moduli are Voigt's averages, an upper bound. Neighbours are counted within 0.4 Å of the sum of their covalent radii but not across four-membered rings, and their means are over the atoms. The mean bond length averages each kind of bond's median. The formation energy is from the elements' crystals, in the same build and at the same cutoff but on their own k-meshes, with no correction. The electrons' responses are plain r²SCAN's. ε∞ and the Born charges are by perturbation theory, on a shifted 2×2×2 mesh. The spectrum is the DFT code's, of independent electrons on a 2×2×2 mesh, with the empty bands raised by HSE06's shift. Tauc's line is fitted where α is 100,000 to 400,000 per cm. The index is at 1550 nm, from that spectrum alone. The index leaves out the defects' absorption, below the Tauc gap or under 0.25 eV in r²SCAN. From that cut up to the foot of the range of Tauc's fit, or to 0.2 eV above the cut if that is higher, ε₂ is capped by a curve of Tauc's form, (1 − cut/E)², which is scaled to meet the spectrum there, so that ε₂ falls to zero with no step. That shape is a choice. The cut, and the share of ε₂ that the cap keeps, are the whole glass's. A nearly gapless cell's index can be a fifth from the others'. In plain r²SCAN this cell's gap is 1.21 eV at Γ, but 1.15 eV on the spectrum's mesh, so a gap at Γ overstates its band gap.", "check_against_measurements": "None of these values has been checked against measurements.", "atoms_in_the_cell": {"Sb": 16, "Se": 81}, "density_g_per_cm3": 4.509, "youngs_modulus_gpa": null, "mean_coordination": 2.165, "mean_bond_length_angstrom": 2.479, "formation_energy_ev_per_atom": -0.009, "static_dielectric_constant": 10.448, "refractive_index": 2.786, "tauc_gap_ev": 1.473, "bulk_modulus_gpa": null, "shear_modulus_gpa": null, "electronic_dielectric_constant": 7.724, "hse06_gap_between_levels_at_gamma_ev": 1.676, "failures": [], "structure_relaxed_by_dft": {"cubic_cell_side_angstrom": 14.539, "positions_angstrom": {"Sb": [[5.152, 0.969, 8.752], [2.766, 10.377, 10.082], [12.774, 9.846, 11.241], [5.002, 7.231, 3.45], [3.562, 0.62, 12.145], [4.886, 3.129, 5.356], [12.212, 6.159, 10.406], [10.333, 6.219, 1.952], [0.8, 1.24, 4.066], [10.232, 2.944, 11.3], [12.715, 4.339, 4.648], [7.199, 6.644, 6.057], [13.661, 8.371, 2.248], [2.314, 4.51, 1.119], [7.209, 13.497, 11.868], [11.396, 0.339, 3.771]], "Se": [[14.023, 6.1, 0.94], [10.197, 4.748, 5.224], [13.067, 10.532, 13.776], [14.534, 5.122, 9.753], [12.947, 14.347, 1.728], [6.487, 8.86, 4.847], [3.004, 8.097, 0.767], [5.059, 11.433, 3.099], [8.331, 13.113, 2.23], [3.788, 4.61, 11.925], [3.658, 13.762, 9.933], [7.079, 1.981, 2.507], [2.005, 5.42, 13.194], [5.611, 11.513, 7.229], [11.13, 11.982, 9.785], [1.449, 8.161, 9.819], [3.506, 12.618, 4.38], [10.138, 11.995, 6.442], [3.817, 9.652, 12.316], [6.87, 5.429, 3.753], [9.918, 9.957, 0.592], [0.143, 8.061, 11.777], [3.412, 11.41, 6.419], [12.373, 8.026, 8.524], [8.982, 0.078, 13.413], [6.078, 8.034, 10.376], [6.886, 4.522, 10.542], [7.175, 4.729, 12.861], [12.924, 1.73, 9.183], [0.63, 11.632, 13.452], [0.096, 0.262, 9.696], [1.725, 3.792, 4.38], [2.943, 2.768, 10.732], [8.322, 2.328, 7.341], [3.016, 1.028, 2.576], [10.478, 8.535, 11.931], [12.195, 3.068, 13.075], [9.127, 2.647, 5.172], [14.242, 11.092, 5.686], [0.843, 11.889, 11.142], [3.373, 5.301, 7.598], [1.274, 14.453, 6.305], [12.428, 3.662, 2.109], [10.803, 13.114, 13.332], [8.65, 10.049, 12.147], [9.55, 9.661, 6.416], [14.405, 2.787, 12.304], [7.381, 9.956, 10.166], [11.866, 13.61, 11.299], [1.115, 8.221, 3.956], [2.177, 9.626, 2.382], [7.1, 12.236, 4.023], [4.65, 7.123, 6.696], [4.916, 4.579, 0.99], [13.767, 13.203, 6.565], [9.531, 4.773, 13.03], [6.077, 1.003, 4.429], [10.693, 4.468, 9.214], [10.121, 11.569, 2.272], [13.108, 11.207, 3.64], [9.235, 12.743, 8.438], [0.243, 0.498, 12.114], [14.124, 3.495, 8.136], [1.472, 5.278, 6.22], [10.106, 8.89, 8.532], [7.78, 6.49, 9.651], [6.521, 3.838, 7.364], [11.739, 7.422, 3.796], [3.969, 11.699, 13.474], [8.644, 8.173, 1.435], [5.637, 2.336, 0.737], [1.852, 1.955, 0.719], [12.648, 1.864, 5.476], [3.395, 1.745, 6.996], [6.126, 1.293, 12.076], [11.982, 6.851, 14.516], [5.367, 8.196, 1.023], [6.339, 13.741, 7.162], [14.5, 12.734, 2.443], [6.2, 12.235, 13.933], [10.546, 2.226, 2.215]]}}, "notes_on_the_results": {"why_null": "Values of youngs_modulus_gpa, bulk_modulus_gpa and shear_modulus_gpa that aren't known to be sound are left out."}, "run_times": ["melt and quench on a learned NEP in LAMMPS, and an anneal on PET-MAD-S 1.6, of which only 4 hot melts are used here, 6 runs (97 to 104 atoms): 671 to 757 s each on 4 vCPUs (Intel Xeon).", "r²SCAN+rVV10 dynamics in the DFT code, for one of a quench's four stages, 16 runs (97 to 104 atoms): 3,116 to 11,450 s each on 16 vCPUs (Intel Xeon).", "r²SCAN+rVV10 relaxation, 4 runs (97 to 104 atoms): 178 to 486 s each on 8 vCPUs (AMD EPYC, Intel Xeon).", "r²SCAN+rVV10 elastic constants in the DFT code, with the ions' moves proposed by the learned potential PET-MAD-S 1.6, 4 runs (97 to 104 atoms): 193 to 706 s each on 16 vCPUs (Intel Xeon).", "r²SCAN optical spectrum and HSE06 levels in the DFT code, 4 runs (97 to 104 atoms): 183 to 299 s each on 16 vCPUs (Intel Xeon).", "r²SCAN response to a field in the DFT code, 4 runs (97 to 104 atoms): 494 to 2,886 s each on 16 vCPUs (AMD EPYC, Intel Xeon).", "r²SCAN+rVV10 force constants in the DFT code, along moves proposed by the learned potential PET-MAD-S 1.6, 4 runs (97 to 104 atoms): 146 to 297 s each on 16 vCPUs (AMD EPYC, Intel Xeon)."]}